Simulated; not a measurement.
{"fragment": "Cl2", "formula": "Cl2", "face": "β-Mo₂N(001)", "about": "Part of a network of reactions for the thermal atomic layer deposition of Mo2N on itself. The slab was cut from the crystal at rev-vdW-DF2's lattice (a = 4.244, c = 7.987 Å), and is 10.3 Å thick, with its lowest 67% of atoms held and Mo and N outermost. In rev-vdW-DF2 it had the lowest surface energy of 12 endings with the film's own formula, of 8 low-index faces that aren't polar, each in its smallest cell. In rev-vdW-DF2's tests of this slab with Cl, CO and an adatom, a finer k-mesh than the energies' moved an energy of adsorption by up to 0.03 eV (1.3%), a wider cell (where the site was the same) by 0.01 eV (0.4%), and more held layers by 0.01 eV (0.6%), where the percentages are of those energies' mean size. In rev-vdW-DF2 3.5% of the bulk crystal's phonon modes are imaginary, down to 125i cm⁻¹, so it may distort, though this slab didn't. By that functional's static energies this ending would take up more N wherever the film is stable, so a lone fragment here binds to a face that would probably be partly covered. Vibrations are taken on a rigid slab, so by the reduced mass the stretch of a bond to one of its N, other than H's, can be a quarter or more too low. The film is taken to be this form of the crystal, though it may grow in another, or be amorphous.", "method": "Plane-wave PAW DFT. rev-vdW-DF2 made the structures and vibrations, from starts that learned potentials proposed, and r²SCAN+rVV10, optB88-vdW and RPBE are single points on those structures. optB88-vdW is close kin to rev-vdW-DF2, so their agreement shows little, and RPBE has no dispersion, so it binds large fragments too weakly. A star marks what is adsorbed. Each fragment is alone in its cell on a clean face, where a film that grows is crowded and rough. Energies are electronic, with no zero-point energy unless they say so. The slab is Mo72N36, with its lowest 72 atoms held, in a cell of 1.08 nm² by 25 Å, with a dipole correction. Its k-mesh is 2×2 shifted for structures and 3×3 shifted for energies, which are extrapolated from a Gaussian smearing of 0.2 eV. Each energy had a search for lower electronic states. rev-vdW-DF2's also tested for a magnet, and the other methods have spin only where it found one. Free molecules and solids were relaxed in rev-vdW-DF2 too, in cells and meshes of their own, and each method has one cutoff for them and the slab. Atoms count as bonded within 1.22 times the sum of their covalent radii plus 0.1 Å, and hollows of different stacking aren't told apart. Wavenumbers are with the slab held still, so by the reduced mass the stretch of a bond to one of its atoms is too low, by up to about half where that atom is much the lighter.", "search": "The learned potential PET-MAD relaxed 40 starts, which were made by docking it at random sites. Another learned potential relaxed 48 more starts. DFT relaxed 2 of the proposed structures.", "known_errors": ["Against 9 binding energies of H, O and small molecules on Ru, Rh and Ir, derived from measurements, the mean absolute error was 0.33 eV (29% of the mean size) in rev-vdW-DF2, 0.49 (43%) in r²SCAN+rVV10, 0.33 (29%) in optB88-vdW and 0.29 (25%) in RPBE. In rev-vdW-DF2, all of them were too strong. RPBE's error is mostly that of NH₃ and two alkanes, which it binds too weakly or not at all. In rev-vdW-DF2, 7 differences between them of over 0.2 eV (0.61 on average) were 25% off, and 100% had the right sign. So rev-vdW-DF2 missed our pass mark (0.2 eV and 25%, with differences under 50% off and 85% right in sign). Trends between faces are barely tested. No measured case had a halogen, a precursor or a large ligand, or was on Mo or a compound.", "A random 75 early fragments were searched again, about three times as hard and from another seed. In rev-vdW-DF2 that found a state over 0.1 eV lower (3% of a mean formation energy) in 6 of them, by at most 0.8 eV. The larger ones among them had had about 50 to 65 starts on PET-MAD, where later ones have 112."], "first_starts_that_became_something_else_on_PET-MAD": {"2 Cl*": 40}, "outcome": "No minimum was found in which it stays whole. In rev-vdW-DF2 the lowest of its starts relaxed to 2 Cl*.", "run_times": ["a search for a fragment's poses with the learned potential PET-MAD (110 atoms): 338 s on 16 vCPUs (Intel Xeon).", "relaxations with a learned potential, and not DFT (110 atoms): 7 s on one shared H100.", "rev-vdW-DF2 relaxation of a slab, 3 runs (108 to 110 atoms): 56 to 171 s each on 16 vCPUs (AMD EPYC, Intel Xeon).", "rev-vdW-DF2 single point on a slab, with a search for lower electronic states, 2 runs (108 atoms): 35 to 473 s each on 16 vCPUs (AMD EPYC, Intel Xeon).", "r²SCAN+rVV10 single point on a slab, with a search for lower electronic states (108 atoms): 332 s on 16 vCPUs (Intel Xeon).", "optB88-vdW single point on a slab, with a search for lower electronic states (108 atoms): 247 s on 16 vCPUs (Intel Xeon).", "RPBE single point on a slab, with a search for lower electronic states (108 atoms): 180 s on 16 vCPUs (Intel Xeon)."]}